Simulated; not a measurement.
{"formula": "Eu2Re6S11", "space_group": "R-3c", "property": "magnetic ground state among collinear orders", "method": {"name": "r²SCAN", "program": "dft", "known_error": "On compounds whose moments are Eu's in our tests, it told rightly whether a magnet has a net moment or is an antiferromagnet in 40 of 65, gave a net moment to 25 of the 51 antiferromagnets, and gave moments to all 6 that have no magnetic order. Its competing phases and elements may have used any of our builds. Put on one zero, their energies agreed within 0.13 meV per atom in nine of ten, but about one magnetic run in fifty ended in another state."}, "notes": ["The moments are spins alone, and a site's is that within a sphere whose radius is about 0.4 of its atom's shortest bond.", "The values with spin–orbit coupling rest on a further run, with no atom moved and the spins started along c. All the others leave it out.", "r²SCAN can make the volume of a compound of divalent Eu 5% too small.", "r²SCAN puts europium's filled 4f states too high, so the real gap may be much wider than r²SCAN's.", "With spin–orbit coupling a gap in r²SCAN is usually too narrow, so it needn't be nearer the real one than the gap without."], "caution": "Some of these results are doubtful; see the notes after them.", "structure": {"cell": {"a": 9.068, "c": 31.553}, "sites": [["Eu", "12c", 0, 0, 0.1899], ["Re", "36f", 0.0288, 0.178, 0.4658], ["S", "12c", 0, 0, 0.0927], ["S", "18e", 0.7485, 0, 0.25], ["S", "36f", 0.0024, 0.3891, 0.1968]], "relaxed_in": "r²SCAN", "starting_structure": "a measured one from the Crystallography Open Database"}, "values": {"magnetic_order": "ferromagnetic", "kind_of_order_is_decided_in_this_method": false, "net_moment_μB_per_formula_unit": 14.0, "magnetisation_T": 0.44, "site_moments_μB": {"Eu": 6.86}, "with_spin_orbit": {"sizes_of_spin_moments_μB": {"Eu": 6.82}, "net_spin_moment_μB_per_formula_unit": 13.95}, "without_it_on_the_same_k_points": {"sizes_of_spin_moments_μB": {"Eu": 6.86}, "net_spin_moment_μB_per_formula_unit": 14.0}, "list_of_orders": [{"order": "parallel spins", "energy_meV_per_magnetic_atom": 0}, {"order": "spins opposed in none of the Eu–Eu pairs at 3.79 Å and 2/3 at 5.44 Å", "energy_meV_per_magnetic_atom": 0.4}, {"order": "spins opposed in none of the Eu–Eu pairs at 3.79 Å and 1/3 at 5.44 Å", "energy_meV_per_magnetic_atom": 0.5}, {"order": "spins opposed in none of the Eu–Eu pairs at 3.79 Å and all at 5.44 Å", "energy_meV_per_magnetic_atom": 0.6}, {"order": "spins opposed in all of the Eu–Eu pairs at 3.79 Å and 2/3 at 5.44 Å", "energy_meV_per_magnetic_atom": 2.8}]}, "ground_state": {"method": "r²SCAN", "program": "dft", "energy_above_hull_meV_per_atom": 0}, "notes_on_the_results": {"notes": ["By their coarse meshes of k-points, the list's energies can be several meV off.", "The magnetic order is undecided, since the lowest states are too close to rank with confidence. One of them has opposed spins and no net moment, and the values are for another.", "This is the lowest state found from nine collinear starts. The list's distances and energies, per Eu, are from rougher runs with fewer k-points, on the structure relaxed from parallel spins. In the rougher runs, an opposed order at +2.8 meV per Eu has a gap in r²SCAN that is 0.08 eV wider than parallel spins'. The list leaves out further states, from +1.6 up.", "The ground state's band edges weren't searched for again with spin–orbit coupling, so its gap with that may be too wide."]}}